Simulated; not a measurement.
{"formula": "Mn3Co", "space_group": "Cmcm", "property": "optical response and colour of a metal", "method": {"name": "r²SCAN", "program": "dft", "known_error": "In our tests on 21 metals, its reflectance near 633 nm missed the measured one by 4 percentage points in the median, but by 19 to 28 in copper, TiN and AuAl₂, and in an earlier test by 38 in VN."}, "notes": ["The spectrum is that of independent particles, without local fields or spin–orbit coupling. The free electrons' damping isn't calculated, but taken as 0.1 eV. The transitions between bands are smeared by 0.1 eV, and their lifetimes, which would smooth peaks and dips, are left out.", "A reflectance is a flat surface's at normal incidence, and the colour is that of its mirror reflection in daylight. They and ε are means over polarisations. The film is free-standing and has that mean ε, and the sunlight is AM1.5G. The sphere is far smaller than the wavelength, and a value for a range is a mean over photon energy. The dip is the lowest clear local minimum from 390 to 750 nm, and its place is only rough.", "These are the figures of the magnetic order that is given, and can change much with that order. The plasma energy and colour can be far off if the moments are false.", "The lowest plasmon is taken as the first energy at which ε₁ rises through zero with an ε₂ under 2, or under 5 if that zero is sharp. The strongest peak of energy loss can lie far higher. Over 8 eV ε₁ often grazes zero, so the plasmon can be many eV wide, and another zero could have counted. Its energy hasn't been tested against measurement.", "The remaining notes are on the crystal's structure and ground state.", "r²SCAN puts the magnetic metals Cr, Fe and Co too low in energy beside many of their compounds, so one that has been made can seem unstable, most of all where that element is among its competing phases.", "A non-collinear magnetic order, of which none was calculated, may be lower.", "r²SCAN can give a metal moments that are too large, or that the real one lacks, and can choose the wrong order.", "r²SCAN's large moments on Mn made several metals' volumes over 5% too large in our tests."], "values": {"unscreened_plasma_energy_of_free_electrons_eV": 2.98, "least_unscreened_plasma_energy_over_polarisations_eV": 2.4, "polarisation_of_plasmon_and_onset": "along c", "lowest_plasmon_eV": 14.95, "interband_onset_eV": null, "reflectance_percent": {"450 nm": 59, "550 nm": 54, "633 nm": 54, "650 nm": 54}, "permittivity_at_633_nm": {"ε1": 9.3, "ε2": 26}, "dip_in_reflectance": {"wavelength_nm": 740, "reflectance_percent": 52}, "interband_ε2": {"0.5 eV": 32, "0.75 eV": 29, "1 eV": 33, "1.25 eV": 32, "1.5 eV": 25, "2 eV": 26, "3 eV": 20, "5 eV": 7.4}, "colour_CIELAB": {"L*": 79, "a*": 2, "b*": -3, "C*": 4}, "sunlight_absorbed_by_an_opaque_piece_percent": 44, "daylight_through_a_10_nm_film_percent": 17, "width_of_hyperbolic_range_eV": 0.0, "absorption_of_a_small_sphere_in_water_um2_per_um3": {"400 to 700 nm": 9.8, "700 to 1350 nm": 4.0}, "mean_interband_ε2_from_800_to_2500_nm": 31}, "structure": {"cell": {"a": 5.593, "b": 8.612, "c": 4.277}, "sites": [["Mn", "4c", 0, 0.147, 0.25], ["Mn", "8g", 0.2479, 0.3882, 0.25], ["Co", "4c", 0, 0.6324, 0.25]], "relaxed_in": "r²SCAN", "starting_structure": "a calculated one from the Materials Project"}, "ground_state": {"method": "r²SCAN", "program": "dft", "energy_above_hull_meV_per_atom": 64, "magnetic_order": "ferrimagnetic"}, "notes_on_the_results": {"notes": ["The free electrons' plasma energy is 2.98 eV (2.4 along a, 2.6 along b and 3.8 along c). The plasmon is given for light polarised along c, where the crystal conducts best. That polarisation's ε₁ first rises through zero at 0.76 eV, but with an ε₂ of 23 that is too damped to count as a plasmon. The lowest zero that is sharp, or has little loss, is the plasmon at 14.95 eV.", "Up to 8 eV, the mean ε₂ of the transitions between bands has a local peak of 34 at 1.1 eV. For light polarised along c, the ε₂ of the transitions between bands is already over 1 at 0.3 eV, the lowest energy that is looked at, so no onset is given. A clear window, in which it stays under 1 just above the plasmon, is looked for only where the plasmon lies under 5 eV.", "The absorption of a small sphere of it in water has no strong, clear peak between 0.5 and 5 eV, but rises to 72 μm² per μm³ by 5 eV. The sphere's plasmon needs ε₁ near −3.5 and a small ε₂.", "From 0.32 eV to 0.76 eV, ε₁ is negative for one polarisation and positive for another. But to count as hyperbolic it has to be larger in size than ε₂ in both, and no such range is 0.05 eV wide. Within that stretch it comes nearest at 0.50 eV, where ε is 23 + 44i along a, 20 + 33i along b and −23 + 40i along c.", "The remaining notes are on the crystal's structure and ground state.", "The crystal's relaxation began in space group P6_3/mmc with 8 atoms in the primitive cell, and didn't keep that symmetry."]}, "run_times": {"this_property": ["r²SCAN single point with independent-particle optics (8 atoms, 864 k-points, 74 empty bands, spin-polarised): 31 min on 16 vCPUs (AMD EPYC)."]}}